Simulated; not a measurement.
{"formula": "MgRh6SiAs3", "space_group": "P-6m2", "property": "optical response and colour of a metal", "method": {"name": "r²SCAN", "program": "dft", "known_error": "In our tests on 21 metals, its reflectance near 633 nm missed the measured one by 4 percentage points in the median, but by 19 to 28 in copper, TiN and AuAl₂, and in an earlier test by 38 in VN."}, "notes": ["The spectrum is that of independent particles, without local fields or spin–orbit coupling. The free electrons' damping isn't calculated, but taken as 0.1 eV. The transitions between bands are smeared by 0.1 eV, and their lifetimes, which would smooth peaks and dips, are left out.", "A reflectance is a flat surface's at normal incidence, and the colour is that of its mirror reflection in daylight. They and ε are means over polarisations. The film is free-standing and has that mean ε, and the sunlight is AM1.5G. The sphere is far smaller than the wavelength, and a value for a range is a mean over photon energy. The dip is the lowest clear local minimum from 390 to 750 nm, and its place is only rough.", "The lowest plasmon is taken as the first energy at which ε₁ rises through zero with an ε₂ under 2, or under 5 if that zero is sharp. The strongest peak of energy loss can lie far higher. Over 8 eV ε₁ often grazes zero, so the plasmon can be many eV wide, and another zero could have counted. Its energy hasn't been tested against measurement."], "values": {"unscreened_plasma_energy_of_free_electrons_eV": 3.09, "polarisation_of_plasmon_and_onset": "none, as they are those of the mean ε", "lowest_plasmon_eV": 20.24, "interband_onset_eV": null, "reflectance_percent": {"450 nm": 47, "550 nm": 48, "633 nm": 50, "650 nm": 51}, "permittivity_at_633_nm": {"ε1": 3.7, "ε2": 19}, "dip_in_reflectance": {"wavelength_nm": 520, "reflectance_percent": 46}, "interband_ε2": {"0.5 eV": 50, "0.75 eV": 34, "1 eV": 32, "1.25 eV": 28, "1.5 eV": 23, "2 eV": 19, "3 eV": 17, "5 eV": 9.6}, "colour_CIELAB": {"L*": 75, "a*": 3, "b*": 1, "C*": 3}, "sunlight_absorbed_by_an_opaque_piece_percent": 47, "daylight_through_a_10_nm_film_percent": 26, "width_of_hyperbolic_range_eV": 0.0, "absorption_of_a_small_sphere_in_water_um2_per_um3": {"400 to 700 nm": 13, "700 to 1350 nm": 4.9}, "mean_interband_ε2_from_800_to_2500_nm": 32}, "structure": {"cell": {"a": 7.218, "c": 3.615}, "sites": [["Mg", "1a", 0, 0, 0], ["Rh", "3j", 0.5334, 0.4666, 0], ["Rh", "3k", 0.199, 0.801, 0.5], ["Si", "1c", "1/3", "2/3", 0], ["As", "3k", 0.8136, 0.1864, 0.5]], "relaxed_in": "r²SCAN", "starting_structure": "a calculated one, made by putting other elements into a structure from the Materials Project or the Crystallography Open Database and relaxing it with the learned potential PET-OMat"}, "ground_state": {"method": "r²SCAN", "program": "dft", "energy_above_hull_meV_per_atom": 0, "magnetic_order": "none"}, "notes_on_the_results": {"notes": ["The mean ε₁ first rises through zero at 0.66 eV, but with an ε₂ of 39 that is too damped to count as a plasmon. The lowest zero that is sharp, or has little loss, is the plasmon at 20.24 eV.", "The mean ε₂ of the transitions between bands is already over 1 at 0.3 eV, the lowest energy that is looked at, so no onset is given. A clear window, in which it stays under 1 just above the plasmon, is looked for only where the plasmon lies under 5 eV.", "At 633 nm, depending on the polarisation, it reflects 52% across c and 47% along c, a contrast of 5 points.", "The absorption of a small sphere of it in water has no strong, clear peak between 0.5 and 5 eV, but rises to 53 μm² per μm³ by 5 eV. The sphere's plasmon needs ε₁ near −3.5 and a small ε₂.", "From 3.11 eV to 4.25 eV, ε₁ is negative for one polarisation and positive for another, and that is the widest of several such stretches. But to count as hyperbolic it has to be larger in size than ε₂ in both, and no such range is 0.05 eV wide. Within that stretch it comes nearest at 3.68 eV, where ε is −1.9 + 12i across c and 5.8 + 12i along c."]}, "run_times": {"this_property": ["r²SCAN single point with independent-particle optics (11 atoms, 432 k-points, 164 bands, k·p interpolation between the k-points): 90 s on 4 vCPUs (AMD EPYC)."]}}